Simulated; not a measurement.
{"formula": "Ca2Pt2Zn3", "space_group": "C2/m", "property": "orbital make-up of the electronic states", "method": {"name": "r²SCAN, with Löwdin's projections of the states", "program": "our DFT code", "known_error": "In our tests on 61 crystals, our DFT code and VASP agreed within 0.05 eV on a centre and 1 point on a share nine times in ten, but another choice of orbitals often changes a share by 10 to 60% of itself, and typically moves a centre by 0.1 eV, or by 0.3 for an early metal's d and 0.7 for a metal's p."}, "notes": ["Our DFT code projects the states on free atoms' orbitals, made orthogonal by Löwdin's method, and our own script averages over energy, so counts and shares are approximate.", "A shell's centre is the mean energy of the middle 80% of its filled states, over all its element's atoms, and its marks are the means around their 10% and 90% points. Its count includes its share of the bonds, so a formally empty shell has one too.", "In our tests against measurement (in arXiv:1505.05245 and arXiv:2007.11150), r²SCAN put the d states of Zn and Cd 1.6 to 3.2 eV too high.", "Energies are from the Fermi level, and states are counted down to −12 eV, or −17 for Zn 3d. A shell may have gaps between its marks, so its centre is a mean and needn't be a level. Weight in a distant band can pull a mark far out, and the centre too.", "Densities of states are of both spins, and are converged to about 5%, except beside narrow peaks and in dips. Those at the Fermi level are averaged over about 0.1 eV, so beside a steep edge they take in its tail.", "The empty d shell of Ca is projected on for the shares, and not for the counts.", "The d shell of Ca is wide enough to take in part of the neighbours' states, so its weight at the Fermi level can be too high.", "These states are calculated without spin–orbit coupling, which would split Pt 5d."], "caution": "Some of these results are doubtful; see the notes after them.", "structure": {"cell": {"a": 10.286, "b": 4.135, "c": 7.104, "beta": 114.89}, "sites": [["Ca", "4i", 0.3573, 0, 0.2285], ["Pt", "4i", 0.366, 0, 0.7966], ["Zn", "2a", 0, 0, 0], ["Zn", "4i", 0.1475, 0, 0.4383]], "relaxed_in": "r²SCAN", "starting_structure": "a calculated one from the Alexandria database"}, "values": {"filled_shells": {"Pt 5d": {"electrons_per_atom": 9.5, "centre_eV": -3.3, "lower_mark_eV": -5.0, "upper_mark_eV": -2.2}, "Zn 3d": {"electrons_per_atom": 10.0, "centre_eV": -7.33, "lower_mark_eV": -7.7, "upper_mark_eV": -6.9}}, "states_at_the_fermi_level_per_eV_per_atom": 0.45, "mean_states_per_eV_per_atom_in_ranges_from_the_fermi_level": {"−1.5 to 0 eV": 0.36, "−0.3 to 0 eV": 0.4, "0 to 0.3 eV": 0.42, "0 to 1.5 eV": 0.41}, "shares_at_the_fermi_level_percent": {"Ca 3d": 27, "Pt 5d": 12, "Zn 3d": 1, "the rest": 60}, "states_at_the_fermi_level_per_eV_per_atom_of_its_element": {"Ca 3d": 0.42, "Pt 5d": 0.18, "Zn 3d": 0.009}}, "ground_state": {"method": "r²SCAN", "program": "our DFT code", "energy_above_hull_meV_per_atom": 28, "magnetic_order": "none"}, "notes_on_the_results": {"notes": ["Within 1.5 eV of the Fermi level the density of states, per eV and atom and averaged over about 0.1 eV, is highest (0.51) at the upper end of that range. Within 1.5 eV of the Fermi level it is lowest (0.33) at −1.35 eV.", "The rest of the states lies in shells that aren't named, such as most elements' outer s, or in no orbital, as between the atoms. At the Fermi level it is so large that the named shells are a poor description. Most metals' empty p shells aren't projected on, so their neighbours' counts and shares take in part of that weight."]}, "run_times": {"this_property": ["Our DFT code, r²SCAN single point with density of states, 2 runs (7 atoms, 9×9×9 k-mesh, 17×17×17 k-mesh for the density of states): 46 to 53 s each on 16 vCPUs (AMD EPYC).", "Of these, the runs added for the analysis of the shells (methods run: r²SCAN) used 14 vCPU-minutes.", "Of these, the runs added for the analysis of the Fermi level (methods run: r²SCAN) used 12 vCPU-minutes.", "A calculation may also rest on runs that weren't added for it."]}}